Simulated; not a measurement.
{"step": "CF3* → CF2* + F*", "face": "Rh(100)", "about": "Part of a network of reactions for the thermal atomic layer deposition of Rh on itself. The slab was cut from the crystal at rev-vdW-DF2's lattice (a = 3.811 Å), and is 7.6 Å thick, with its lowest 60% of atoms held. In rev-vdW-DF2 its surface energy is 14% above that of the lowest face that was tried, (111). In rev-vdW-DF2's tests of this slab with Cl, CO and an adatom, a finer k-mesh than the energies' moved an energy of adsorption by up to 0.01 eV (0.6%), a wider cell (where the site was the same) by 0.007 eV (0.4%), and more held layers by 0.02 eV (1.1%), where the percentages are of those energies' mean size.", "method": "Plane-wave PAW DFT in our DFT code. rev-vdW-DF2 made the structures and vibrations, from starts that learned potentials proposed, and r²SCAN+rVV10, optB88-vdW and RPBE are single points on those structures. optB88-vdW is close kin to rev-vdW-DF2, so their agreement shows little, and RPBE has no dispersion, so it binds large fragments too weakly. A star marks what is adsorbed. Each fragment is alone in its cell on a clean face, where a film that grows is crowded and rough. Energies are electronic, with no zero-point energy unless they say so. The slab is Rh80, with its lowest 48 atoms held, in a cell of 1.16 nm² by 22.5 Å, with a dipole correction. Its k-mesh is 2×2 shifted for structures and 3×3 for energies, which are extrapolated from a Gaussian smearing of 0.2 eV. Each energy had a search for lower electronic states. rev-vdW-DF2's also tested for a magnet, and the other methods have spin only where it found one. Wavenumbers are with the slab held still, so by the reduced mass the stretch of a bond to one of its atoms is too low, by up to about half where that atom is much the lighter. Reactants and products are each at their lowest found, and apart, from runs that aren't among those timed here. Atoms count as bonded within 1.22 times the sum of their covalent radii plus 0.1 Å, and hollows of different stacking aren't told apart.", "search": "The learned potential PET-MAD began 18 scans and 40 guesses with the bonds half made, and refined the lowest, which it also tried at 24 other places. Another learned potential climbed from 32 copies of the lowest tops. DFT tried 2 of the lowest paths, and a lower one may exist. Moves between sites and conformers are taken to be faster than the step. One calculator jumped between all these structures, which is the likely cause of any warning on its trajectory's energy.", "known_errors": ["Against 15 barriers of small molecules on Ru, Rh, Ir and NiAl, derived from measurements (three are those of functionals that match molecular beams, one of them RPBE), the mean absolute error was 0.41 eV (46% of the mean size) in rev-vdW-DF2, 0.50 (55%) in r²SCAN+rVV10, 0.35 (39%) in optB88-vdW and 0.16 (18%) in RPBE. On average rev-vdW-DF2 put the 7 from the gas 0.56 eV (77%) too low, the 5 splittings on the surface 0.29 eV (31%) too low and the 3 recombinations 0.28 eV (22%) too high. In rev-vdW-DF2, 29 differences between them of over 0.2 eV (0.87 on average) were 58% off, and 86% had the right sign. So rev-vdW-DF2 missed our pass mark (0.2 eV and 25%, with differences under 50% off and 85% right in sign). RPBE met it. Trends between faces are barely tested. No measured case had a halogen, a precursor or a large ligand, or was on Mo or a silicide.", "A random 162 steps were searched again on PET-MAD alone, about three times as hard and from another seed. In rev-vdW-DF2 its top was over 0.1 eV lower (about 14% of a typical barrier) in 24, and that much higher in 11. Only 10 of the lower ones were converged saddles that lead to the products, and those were at most 0.5 eV lower.", "As a test of the program alone, VASP made r²SCAN+rVV10 single points on the same structures for 1099 steps of smaller fragments without spin. Its barriers differed from our DFT code's by a mean 0.004 eV (0.6% of their mean size), and by at most 0.03."], "outcome": "The top is a saddle that was converged on DFT's forces, with a negative curvature along its mode. DFT relaxations from its two sides gave the structures before and after it. Those could stop at 0.05 eV/Å, so either may be a shelf and no true minimum.", "top_above_the_reactants_eV": {"rev-vdW-DF2": 0.34, "r²SCAN+rVV10": 0.36, "optB88-vdW": 0.32, "RPBE": 0.41, "range": "0.09 eV, 25% of their mean size (0.04 eV without RPBE)"}, "reaction_energy_eV": {"rev-vdW-DF2": -0.54, "r²SCAN+rVV10": -0.66, "optB88-vdW": -0.56, "RPBE": -0.39, "range": "0.27 eV, 50% of their mean size (0.12 eV without RPBE)", "signs": "agree"}, "rates": {"about": "By transition-state theory, at kT/h over the highest in free energy of the top and the two sides, with no tunnelling, diffusion or count of equivalent paths. Where two fragments meet, a constant is per site, and is to be multiplied by both coverages. The adsorbate's atoms vibrate harmonically on a rigid slab, with imaginary modes and those under 50 cm⁻¹ raised to that, which understates the entropy of what is loosely bound.", "°C": [200, 300, 400], "forward": {"rev-vdW-DF2_zero_point_change_to_the_top_eV": -0.04, "rev-vdW-DF2_prefactor_over_the_top_at_300_°C_per_s": "5.2e+12", "log10_rate_constant_per_s": {"rev-vdW-DF2": [9.4, 10.1, 10.5], "r²SCAN+rVV10": [9.3, 10.0, 10.4], "optB88-vdW": [9.7, 10.3, 10.7], "RPBE": [8.7, 9.5, 10.0], "range": [1.0, 0.8, 0.7], "range_without_RPBE": [0.4, 0.3, 0.3]}}, "backward": {"rev-vdW-DF2_zero_point_change_to_the_top_eV": 0.01, "rev-vdW-DF2_prefactor_over_the_top_at_300_°C_per_s": "8.1e+12", "log10_rate_constant_per_s": {"rev-vdW-DF2": [3.4, 5.1, 6.2], "r²SCAN+rVV10": [2.0, 3.9, 5.3], "optB88-vdW": [3.5, 5.2, 6.3], "RPBE": [4.3, 5.8, 6.9], "range": [2.3, 1.9, 1.6], "range_without_RPBE": [1.5, 1.3, 1.0]}}}, "in_rev-vdW-DF2": {"apart": {"CF3*": "C to 1 Rh", "F*": "F to 2 Rh", "CF2*": "C to 2 Rh"}, "along_the_path": {"before": {"eV_against_the_top_on_the_structures_mesh": -0.33, "parting_C2–F3_Å": 1.38, "bonded": "C to 1 Rh"}, "top": {"eV_against_the_top_on_the_structures_mesh": 0.0, "parting_C2–F3_Å": 1.95, "bonded": "C to 1 Rh; F to 1 Rh"}, "after": {"eV_against_the_top_on_the_structures_mesh": -0.91, "parting_C2–F3_Å": 5.38, "bonded": "C to 2 Rh; F to 2 Rh"}}, "at_the_top": {"bonds_to_the_slab_Å": {"C2–Rh(s)": [1.93], "F3–Rh(s)": [2.06]}, "own_bonds_Å": {"F1–C2": 1.32, "C2–F4": 1.32}, "bader_charge_e": -0.52, "bader_charges_e": {"F1": -0.63, "C2": 1.32, "F3": -0.57, "F4": -0.63}, "work_function_eV": {"clean": 5.37, "with_it": 5.59}, "d_band_centre_of_the_bonded_atoms_when_clean_eV": -1.69, "largest_move_of_a_slab_atom_Å": 0.14, "wavenumbers_cm-1": "259i 41 51 91 207 252 288 315 497 644 1097 1120", "structure_Å": "F1 0.00 0.00 2.81; C2 -0.13 1.07 2.04; F3 -2.07 1.07 2.09; F4 0.00 2.13 2.81; Rh(s) 0.23 1.06 0.14; Rh(s) -2.52 1.06 0.08"}}, "run_times": ["a search for a fragment's poses with the learned potential PET-MAD (84 atoms): 539 s on 16 vCPUs (AMD EPYC).", "a search for a step's saddles with the learned potential PET-MAD (84 atoms): 920 s on 16 vCPUs (Intel Xeon).", "rev-vdW-DF2 search for a saddle and its ends in our DFT code, with the learned potential PET-MAD choosing the steps, 2 runs (84 atoms): 789 to 863 s each on 16 vCPUs (AMD EPYC, Intel Xeon).", "rev-vdW-DF2 relaxation of a slab in our DFT code (80 atoms): 67 s on 16 vCPUs (Intel Xeon).", "rev-vdW-DF2 single point on a slab in our DFT code, with a search for lower electronic states, 3 runs (80 to 84 atoms): 26 to 846 s each on 16 vCPUs (AMD EPYC, Intel Xeon).", "r²SCAN+rVV10 single point on a slab in our DFT code, with a search for lower electronic states, 2 runs (80 to 84 atoms): 203 to 309 s each on 16 vCPUs (AMD EPYC, Intel Xeon).", "optB88-vdW single point on a slab in our DFT code, with a search for lower electronic states, 2 runs (80 to 84 atoms): 44 to 98 s each on 16 vCPUs (AMD EPYC, Intel Xeon).", "RPBE single point on a slab in our DFT code, with a search for lower electronic states, 2 runs (80 to 84 atoms): 41 to 47 s each on 16 vCPUs (AMD EPYC, Intel Xeon).", "searches for saddles and their ends with a learned potential, and not DFT (84 atoms): 19 s on one shared H100.", "rev-vdW-DF2 force constants of an adsorbate by finite differences in our DFT code (84 atoms): 924 s on 16 vCPUs (Intel Xeon)."]}